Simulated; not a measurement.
{"formula": "Ba3Fe2PtO9", "space_group": "P6_3mc", "property": "magnetocrystalline anisotropy and orbital moments", "method": {"name": "r²SCAN with spin–orbit coupling, in the projected form, by second variation", "program": "dft", "known_error": "Our tests hardly cover such a crystal, and so don't give its error. r²SCAN has no unique form for spins that can tilt. On 60 random magnets with small cells, in the DFT code but with older PAW data and coarser k-meshes, the spin–orbit part in its multicollinear form, which we trust less, differed from the projected form's by a median of 21%, and had the other sign for 6. In the projected form, second variation came within 10% of self-consistent runs for 56 of the 58 of those that had both."}, "notes": ["With so heavy an element, second variation can be a third off a self-consistent result.", "With 4d and 5d ions we have set three insulators against measurements, whose sizes are uncertain by a factor of two or three. For SrRu₂O₆ and NaOsO₃ r²SCAN gave the measured easy axis, but a smaller size, by up to about five times, or fifteen with canting left out. For (NH₄)₂ReF₆, with rubidium standing in for its ammonium, it gave about twice the size that a powder's susceptibility suggests, and the other sign.", "The anisotropy is for 0 K, and includes the dipolar energy. We haven't tested the orbital moments against measurements.", "The remaining notes are on the crystal's structure and ground state.", "The ground state's band edges weren't searched for again with spin–orbit coupling, so its gap with that may be too wide. The ground state's two gaps alone don't show whether spin–orbit coupling has inverted the bands.", "In our tests on oxides, the gap in r²SCAN with a U missed measured ones by 0.5 eV on average, and was about as often too wide as too narrow.", "r²SCAN+U can choose the wrong magnetic order, or give one to a crystal that really has none."], "caution": "Some of these results are doubtful; see the notes after them.", "values": {"anisotropy_constant_MJ_per_m3": -0.86, "anisotropy_energy_meV_per_magnetic_atom": -0.53, "easy_plane_at_right_angles_to": "c", "direction_is_clear_of_the_known_error": null, "orbital_moments_μB": {"spins along c": {"Fe1": 0.027, "Fe2": 0.024, "Pt": 0.025, "O1": 0.007, "O2": 0.001}, "spins along a": {"Fe1": 0.026, "Fe2": 0.004, "Pt": 0.037, "O1": 0.007, "O2": 0.002}}}, "structure": {"cell": {"a": 5.699, "c": 14.095}, "sites": [["Ba", "2a", 0, 0, 0], ["Ba", "2b", "1/3", "2/3", 0.1617], ["Ba", "2b", "1/3", "2/3", 0.8377], ["Fe", "2a", 0, 0, 0.2518], ["Fe", "2b", "1/3", "2/3", 0.5978], ["Pt", "2b", "1/3", "2/3", 0.4081], ["O", "6c", 0.1655, 0.8345, 0.3262], ["O", "6c", 0.1719, 0.8281, 0.6647], ["O", "6c", 0.483, 0.517, 0.5021]], "relaxed_in": "r²SCAN+U (U = 2.5 eV on Fe)", "starting_structure": "a guess, made by putting other elements into another crystal's structure, and relaxing or resizing it with learned potentials"}, "ground_state": {"method": "r²SCAN+U", "program": "dft", "energy_above_hull_meV_per_atom": 0, "magnetic_order": "antiferromagnetic"}, "notes_on_the_results": {"notes": ["In the calculated order, spins are parallel out to 5.70 Å, and opposed in all of the Fe1–Fe2 pairs at 5.88 Å and in none at 6.93 Å. An element's sites are numbered as they come in the structure. The real crystal's pattern can be another.", "These values may be far off, even in sign, since it is an insulator whose Pt has 3 of one spin's d orbitals, and 3 of the other's, over 80% full.", "Spin–orbit coupling is added to the collinear state by second variation. In r²SCAN the spin moments within atomic spheres are Fe1 ±3.64, Fe2 ±2.55, Pt ±0.13, O1 ±0.15, O2 ±0.15 μB. This calculation leaves out the U, so its moments and gap differ from the ground state's. Without spin–orbit coupling, and on a rough k-mesh, the gap is about 0.7 eV.", "The spins come out lying in the plane at right angles to c. Along c they cost 0.53 meV per magnetic atom more, so K = −0.86 MJ/m³.", "In meV per magnetic atom, the energy along a less that along c is made of −0.46 from spin–orbit coupling in second variation and −0.07 from the dipolar fields between the atoms (without a sample's shape). Half the change in each element's spin–orbit energy is Ba +0.04, Fe −0.30, Pt −0.28, O +0.03. That splits what two elements cause together equally between them, and would add up to the first part if second order were exact.", "Orbital moments are means over a site's atoms, projected on orthogonalised (Löwdin) atomic orbitals, in second variation, and positive where parallel to the atom's spin.", "The dipolar part is summed over the spin density of the run without spin–orbit coupling. It leaves out each atom's field on itself, taking an atom to be all the points that lie nearest to it. With touching spheres as the atoms, it would be −0.06 meV per magnetic atom, in place of −0.07.", "In its projected form, r²SCAN sees the spin density only along the direction that is being tested, so a tilt of the spins away from that direction has no exchange field.", "The finest k-mesh has 400 points, with a smearing of 0.05 eV. The directions are compared by their free energies at that smearing. The PAW data and the cutoff, of 627 eV, are the defaults of the DFT code."]}, "run_times": {"this_property": ["r²SCAN single point (30 atoms, 50 k-points, spin-polarised): 45 s on 8 vCPUs (Intel Xeon).", "NumPy and SciPy, dipolar sum over the spin density: 32 s on 8 vCPUs (Intel Xeon).", "r²SCAN single point with force-theorem magnetic anisotropy, continued from the converged state, 2 runs (30 atoms, 50 k-points, spin-polarised): 1.8 min and 5.8 min (400-point k-mesh for the non-self-consistent bands) on 8 vCPUs (Intel Xeon).", "Together these used 71 vCPU-minutes."]}}